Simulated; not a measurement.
{"film": "amorphous In₂O₃", "guest": "Pd", "method": "Plane-wave PAW DFT in our DFT code, at Γ, in fixed periodic cells with one added atom of the guest. Many starts were proposed by a learned potential, and r²SCAN found every structure here, with a cutoff of 330 eV, coarse grids and a held total spin. Energies are single points at those structures, with a free spin and the program's search for lower electronic states, in r²SCAN, r²SCAN+rVV10 and PBEsol at 570 eV, and in HSE06 and DD-PBE0 at 510 eV. (The cutoffs are smooth, and the program's warnings quote their upper ends, 10% higher.) Another method may prefer another site, spin or path than r²SCAN's. DD-PBE0 is PBE0 with 1/ε∞ of exact exchange, here 0.23. A full shell with a wide gap was tested for a magnetic state only in r²SCAN. There is no spin–orbit coupling, and no thermal or zero-point term. A cell's highest filled and lowest empty Kohn–Sham levels are given where they lie at the guest, shifted for its images, which can put them outside the gap.", "cells": "The film is modelled by 6 periodic cells, with no surface, which were chosen from 8 for a low energy and a wide gap. First the learned potential PET-MAD-S 1.6 quenched them from the melt at a median rate of about 60 K/ps, with springs to keep hot anions from pairing. r²SCAN, in an earlier build of our DFT code, then aged each by keeping whichever of over 100 local disturbances lowered it, and r²SCAN+rVV10 relaxed it to zero stress. This record uses 2 of them.", "check_against_measurements": "We found no measured energy of solution or charge level to check these against. Ten ions' bonds in silica, two silicate glasses and As₂Se₃ were a mean of 3.7% from those in X-ray absorption, and mostly too long, which missed our mark of 3%. The measured ions have compensating charges nearby, which these lack, and six are in a glass of another composition.", "known_errors": "Cells scatter by a median 0.14 eV, and in 10 trials another seed's first search moved the stablest energy by a mean of 0.15 eV (each about 6% of a typical one), and at worst by 0.65 eV. In cells four times as large, 9 energies at charge +1 moved by a mean of 0.02 eV (about 1%), 16 at +2 by 0.10 eV (2%), and 10 at higher charges by 0.25 eV (5%), and at worst by 0.53 eV. About a tenth of charged sites have a potential that is centred away from the guest, and can be further off. VASP's r²SCAN, at the same structures, differed from 21 energies of solution by a mean of 0.04 eV (1.5%). A search twice as hard found a site over 0.1 eV lower for 16 of 81 charges, and ended that much higher for 3. Real films have rarer and deeper sites, and other defects, than a few small cells do, and their density may differ.", "film_alone": {"atoms_in_a_cell": {"In": 42, "O": 63}, "density_g_per_cm3": 7.13, "r²SCAN_permittivity_at_Γ_as_a_median_of_three_cells": {"static": 15.25, "optical": 4.4}, "gap_at_Γ_eV": {"r²SCAN": 1.14, "r²SCAN+rVV10": 1.1, "PBEsol": 0.56, "HSE06": 2.1, "DD-PBE0": 2.64}}, "definitions": "An energy of solution is that of moving one atom from its own crystal (fcc Pd, relaxed in each semilocal method on a dense mesh), or from the vacuum, to the lowest site found in a cell. Any electrons go to or from the middle of that method's gap. A real contact sets another Fermi level, and each eV higher adds the charge × 1 eV, so a negative energy needn't mean that the metal dissolves. A charge is the whole cell's, and needn't be the guest's oxidation state. Its images are corrected by Kumagai and Oba's scheme. Charges from −1 to +2 were tried. A learned potential relaxed over 100 starts in a cell, in its voids and its bonds, and at each charge r²SCAN relaxed the lowest few and some others. In cell 1 r²SCAN also started from low sites found there for Mg, Zn and Ag. The guest replaces no atom, so a slow reaction with the film could end lower. A charge has values only if r²SCAN leaves no loose electron, hole or spin in the film in at least half of the cells, though the film's own bonds may take up or give a pair of electrons. A level under 0 or over the gap lies in a band. Two of the film's atoms count as bonded up to 0.33 Å over their covalent radii's sum, unless both are Si, Ge, B or P and they share two or more N, O or C neighbours. A bond is listed as broken or made only if their distance also changes by over 0.5 Å, and a metal's contacts with metals, Si or Ge aren't listed.", "references'_moments_μB": {"an_atom_of_its_crystal": {"r²SCAN": 0.4, "r²SCAN+rVV10": 0.4, "PBEsol": 0.2}}, "methods_agree_on": {"the_sign_from_its_crystal": true, "the_sign_from_the_free_atom": true}, "run_times": ["the guest's starting places, by geometry alone, 2 runs: 5 to 6 s each on 4 vCPUs (AMD EPYC 9755).", "relaxations with a learned potential, and not DFT, 16 runs (106 atoms): 3 to 14 s each on one shared H100.", "relaxations at each charge, in r²SCAN at the searches' cutoff, in our DFT code, 2 runs (106 atoms): 84 to 88 s each on one H100.", "relaxations at each charge, in r²SCAN at the searches' cutoff, in our DFT code, 2 runs (106 atoms): 94 to 419 s each on 4 vCPUs (AMD EPYC, AMD EPYC 9755).", "single points in r²SCAN, then r²SCAN+rVV10, then PBEsol, with the search for lower states, in our DFT code, 4 runs (105 to 106 atoms): 98 to 278 s each on 8 vCPUs (AMD EPYC, AMD EPYC 9755).", "single points in HSE06, then DD-PBE0, with the search for lower states, in our DFT code, 2 runs (105 atoms): 24 to 28 s each on one H200.", "relaxations of the film with the guest taken out, in r²SCAN at the searches' cutoff, in our DFT code, 2 runs (105 atoms): 108 to 115 s each on 4 vCPUs (AMD EPYC 9755).", "single points in HSE06, then DD-PBE0, with the search for lower states, in our DFT code, 2 runs (106 atoms): 34 to 36 s each on one H100.", "single points in r²SCAN, with the search for lower states, in our DFT code (105 atoms): 91 s on 8 vCPUs (AMD EPYC 9755).", "the free atom in r²SCAN, in our DFT code (1 atoms): 465 s on 8 vCPUs (AMD EPYC).", "the free atom in r²SCAN+rVV10, in our DFT code (1 atoms): 400 s on 8 vCPUs (AMD EPYC).", "the free atom in PBEsol, in our DFT code (1 atoms): 123 s on 8 vCPUs (AMD EPYC).", "the free atom in HSE06, in our DFT code (1 atoms): 120 s on 8 vCPUs (AMD EPYC).", "the free atom in DD-PBE0, in our DFT code (1 atoms): 95 s on 8 vCPUs (AMD EPYC 9755).", "the guest's own crystal, relaxed in r²SCAN, in our DFT code (1 atoms): 10 s on 8 vCPUs (AMD EPYC).", "the guest's own crystal, relaxed in r²SCAN+rVV10, in our DFT code (1 atoms): 13 s on 8 vCPUs (AMD EPYC).", "the guest's own crystal, relaxed in PBEsol, in our DFT code (1 atoms): 11 s on 8 vCPUs (AMD EPYC)."]}